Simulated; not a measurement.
{"formula": "YScAg2", "space_group": "P4/mmm", "property": "optical response and colour of a metal", "method": {"name": "r²SCAN", "program": "dft", "known_error": "In our tests on 21 metals, its reflectance near 633 nm missed the measured one by 4 percentage points in the median, but by 19 to 28 in copper, TiN and AuAl₂, and in an earlier test by 38 in VN."}, "notes": ["The spectrum is that of independent particles, without local fields or spin–orbit coupling. The free electrons' damping isn't calculated, but taken as 0.1 eV. The transitions between bands are smeared by 0.1 eV, and their lifetimes, which would smooth peaks and dips, are left out.", "A reflectance is a flat surface's at normal incidence, and the colour is that of its mirror reflection in daylight. They and ε are means over polarisations. The film is free-standing and has that mean ε, and the sunlight is AM1.5G. The sphere is far smaller than the wavelength, and a value for a range is a mean over photon energy.", "r²SCAN puts the filled d bands of Ag too high, so any transitions from them begin too low, in a true metal by some tenths of an eV.", "The lowest plasmon is taken as the first energy at which ε₁ rises through zero with an ε₂ under 2, or under 5 if that zero is sharp. The strongest peak of energy loss can lie far higher. Over 8 eV ε₁ often grazes zero, so the plasmon can be many eV wide, and another zero could have counted. Its energy hasn't been tested against measurement."], "structure": {"cell": {"a": 3.509, "c": 7.088}, "sites": [["Y", "1a", 0, 0, 0], ["Sc", "1b", 0, 0, 0.5], ["Ag", "2h", 0.5, 0.5, 0.2763]], "relaxed_in": "r²SCAN", "starting_structure": "a calculated one from the Alexandria database"}, "values": {"unscreened_plasma_energy_of_free_electrons_eV": 4.66, "least_unscreened_plasma_energy_over_polarisations_eV": 3.99, "polarisation_of_plasmon_and_onset": "across c", "lowest_plasmon_eV": 11.23, "interband_onset_eV": null, "reflectance_percent": {"450 nm": 34, "550 nm": 40, "633 nm": 51, "650 nm": 53}, "permittivity_at_633_nm": {"ε1": -3.7, "ε2": 7.3}, "interband_ε2": {"0.5 eV": 86, "0.75 eV": 45, "1 eV": 15, "1.25 eV": 8.6, "1.5 eV": 7.8, "2 eV": 6.8, "3 eV": 7.0, "5 eV": 5.8}, "plasmonic_quality_−ε1/ε2_at_633_nm": 0.51, "colour_CIELAB": {"L*": 70, "a*": 6, "b*": 8, "C*": 10}, "sunlight_absorbed_by_an_opaque_piece_percent": 40, "daylight_through_a_10_nm_film_percent": 51, "width_of_hyperbolic_range_eV": 0.0, "absorption_of_a_small_sphere_in_water_um2_per_um3": {"400 to 700 nm": 30, "700 to 1350 nm": 8.8}, "mean_interband_ε2_from_800_to_2500_nm": 28}, "ground_state": {"method": "r²SCAN", "program": "dft", "energy_above_hull_meV_per_atom": 8, "magnetic_order": "none"}, "notes_on_the_results": {"notes": ["The free electrons' plasma energy is 4.66 eV (5.0 across c and 4.0 along c). The plasmon is given for light polarised across c, where the crystal conducts best. That polarisation's ε₁ first rises through zero at 2.44 eV, but with an ε₂ of 6.7 that is too damped to count as a plasmon. The lowest zero that is sharp, or has little loss, is the plasmon at 11.23 eV.", "Up to 8 eV, the mean ε₂ of the transitions between bands has a local peak of 9.1 at 5.7 eV. For light polarised across c, the ε₂ of the transitions between bands is already over 1 at 0.3 eV, the lowest energy that is looked at, so no onset is given. A clear window, in which it stays under 1 just above the plasmon, is looked for only where the plasmon lies under 5 eV.", "Between 0.5 and 5 eV, a small sphere of it in water absorbs with its most prominent peak at 4.20 eV, where its cross-section for each volume is 59 μm² per μm³ and ε is 0.22 + 3.9i for the polarisation that absorbs most. The sphere's plasmon needs ε₁ near −3.5 and a small ε₂.", "From 3.55 eV to 4.11 eV, ε₁ is negative for one polarisation and positive for another, and that is the widest of several such stretches. But to count as hyperbolic it has to be larger in size than ε₂ in both, and no such range is 0.05 eV wide. Within that stretch it comes nearest at 3.76 eV, where ε is 0.69 + 6.9i across c and −0.35 + 5.9i along c."]}, "run_times": {"this_property": ["r²SCAN single point with independent-particle optics (4 atoms, 648 k-points, 324-point k-mesh for the optics, 68 bands, k·p interpolation between the k-points): 28 s on 4 vCPUs (AMD EPYC)."]}}